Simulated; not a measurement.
{"formula": "ScHfFeRu", "space_group": "P4mm", "property": "magnetocrystalline anisotropy and orbital moments", "method": {"name": "r²SCAN with spin–orbit coupling, in the projected form, by second variation, summed by tetrahedra", "program": "dft", "known_error": "On 20 ferromagnetic metals in our tests, given their measured structures and orders, it had the measured easy direction for 16 and the anisotropy constant within a factor of two for 10, but another order can reverse its sign. r²SCAN has no unique form for spins that can tilt. On 60 random magnets with small cells, in the DFT code but with smearing, older PAW data and coarser k-meshes, the spin–orbit part in its multicollinear form, which we trust less, differed from the projected form's by a median of 21%, and had the other sign for 6. In the projected form, second variation came within 10% of self-consistent runs for 56 of the 58 of those that had both."}, "notes": ["With so heavy an element, second variation can be a third off a self-consistent result.", "The anisotropy is for 0 K, and includes the dipolar energy. We haven't tested the orbital moments against measurements.", "The remaining notes are on the crystal's structure and ground state.", "r²SCAN puts the magnetic metals Cr, Fe and Co too low in energy beside many of their compounds, so one that has been made can seem unstable, most of all where that element is among its competing phases.", "r²SCAN can give a metal moments that are too large, or that the real one lacks, and can choose the wrong order."], "structure": {"cell": {"a": 3.21, "c": 6.379}, "sites": [["Sc", "1a", 0, 0, 0], ["Hf", "1a", 0, 0, 0.4999], ["Fe", "1b", 0.5, 0.5, 0.2575], ["Ru", "1b", 0.5, 0.5, 0.7436]], "relaxed_in": "r²SCAN", "starting_structure": "a calculated one from the Alexandria database"}, "values": {"anisotropy_constant_MJ_per_m3": 0.63, "anisotropy_energy_meV_per_magnetic_atom": 0.26, "easy_axis": "c", "direction_is_clear_of_the_k_point_error": true, "orbital_moments_μB": {"spins along c": {"Sc": 0.004, "Hf": -0.023, "Fe": 0.089}, "spins along a": {"Sc": -0.007, "Hf": -0.026, "Fe": 0.065}}}, "ground_state": {"method": "r²SCAN", "program": "dft", "energy_above_hull_meV_per_atom": 132, "magnetic_order": "antiferromagnetic"}, "notes_on_the_results": {"notes": ["In the calculated order, spins are parallel out to 4.54 Å, and opposed in half of the Fe–Fe pairs at 6.38 Å and in none at 6.42 Å. The real crystal's pattern can be another.", "Spin–orbit coupling is added to the collinear state by second variation. In r²SCAN the spin moments within atomic spheres are Sc ±0.26, Hf ±0.23, Fe ±2.14 μB.", "The easy axis is c. Spins at right angles to it, along a, cost 0.259 meV per magnetic atom more, so K = 0.63 MJ/m³, to within about 0.07 from the k-points and how they are summed.", "In meV per magnetic atom, the energy along a less that along c is made of +0.252 from spin–orbit coupling in second variation with smearing, +0.027 from removing the smearing and −0.020 from the dipolar fields between the atoms (without a sample's shape). Half the change in each element's spin–orbit energy is Sc −0.025, Hf +0.145, Fe +0.233, Ru −0.046. That splits what two elements cause together equally between them, and would add up to the first part if second order were exact.", "Orbital moments are means over a site's atoms, projected on orthogonalised (Löwdin) atomic orbitals, in second variation, and positive where parallel to the atom's spin.", "The dipolar part is summed over the spin density of the run without spin–orbit coupling. It leaves out each atom's field on itself, taking an atom to be all the points that lie nearest to it. With touching spheres as the atoms, it would be −0.016 meV per magnetic atom, in place of −0.020.", "In its projected form, r²SCAN sees the spin density only along the direction that is being tested, so a tilt of the spins away from that direction has no exchange field.", "The finest k-mesh has 1,296 points. The directions' energies are summed on it by tetrahedra, which have no smearing but converge more slowly with the k-mesh. The density, the spin and orbital moments and the elements' shares have a Gaussian smearing of 0.1 eV. The PAW data and the cutoff, of 561 eV, are the defaults of the DFT code."]}, "run_times": {"this_property": ["r²SCAN single point (16 atoms, 162 k-points, spin-polarised): 42 s on 8 vCPUs (Intel Xeon).", "NumPy and SciPy, dipolar sum over the spin density: 6 s on 8 vCPUs (Intel Xeon).", "r²SCAN single point with force-theorem magnetic anisotropy, continued from the converged state, 2 runs (16 atoms, 162 k-points, spin-polarised): 3.3 min and 13 min (1,296-point k-mesh for the non-self-consistent bands) on 8 vCPUs (Intel Xeon).", "Together these used 2.2 vCPU-hours."]}}